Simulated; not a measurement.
{"formula": "C6O10N10F2", "space_group": "P2_1/c", "property": "refractive index and optical absorption", "method": {"name": "r²SCAN+rVV10 by independent particles, moved to HSE06's gap, without excitons, local fields, phonons or spin–orbit coupling", "program": "dft", "known_error": "In our tests on three crystals of molecules or rare-gas atoms the refractive index was 6 to 9% too high, partly because their relaxed cells are denser than the measured ones."}, "notes": ["Local fields, which are strong in a molecule or a molecular ion, would lower the index most along its bonds, and can halve the birefringence, though they hardly changed a carbonate's.", "The onsets rest on HSE06's gap, which is too narrow in such crystals, and leave out excitons, which lower a real edge and so take back much of that error, or reverse it. In our two tests, that gap lay 0.3 and 0.4 eV above the measured edge of absorption.", "The remaining notes are on the crystal's structure and ground state.", "In a crystal of molecules, the gap in r²SCAN+rVV10 was typically 35 to 45% narrower than by G₀W₀ in our tests."], "structure": {"cell": {"a": 7.106, "b": 7.616, "c": 14.173, "beta": 118.44}, "sites": [["C", "4e", 0.1989, 0.138, 0.0081], ["C", "4e", 0.2331, 0.2422, 0.6908], ["C", "4e", 0.2761, 0.2463, 0.5982], ["O", "4e", 0.0645, 0.7098, 0.7813], ["O", "4e", 0.0718, 0.5762, 0.9191], ["O", "4e", 0.3355, 0.5391, 0.269], ["O", "4e", 0.4335, 0.1915, 0.5064], ["O", "4e", 0.4395, 0.6761, 0.6585], ["N", "4e", 0.0072, 0.1691, 0.6599], ["N", "4e", 0.049, 0.0045, 0.973], ["N", "4e", 0.3003, 0.1746, 0.9537], ["N", "4e", 0.3932, 0.1119, 0.7766], ["N", "4e", 0.4189, 0.1431, 0.5955], ["F", "4e", 0.2566, 0.1048, 0.2386]], "relaxed_in": "r²SCAN+rVV10", "starting_structure": "a measured one from the Crystallography Open Database"}, "values": {"refractive_index_at_long_wavelengths": 1.75, "electronic_permittivity": 3.05, "refractive_index_at_589_nm": 1.79, "refractive_index_at_589_nm_by_polarisation": {"at 49° from c": 1.7, "along b": 1.76, "at 21° from a": 1.91}, "birefringence_at_long_wavelengths": 0.175, "birefringence_at_589_nm": 0.208, "abbe_number": 21, "onset_of_direct_absorption_at_1_per_μm_eV": 4.38, "onset_above_band_gap_eV": 0.48, "onset_of_direct_absorption_at_10_per_μm_eV": 4.43, "direct_absorption_at_589_nm_per_μm": 0, "efficiency_of_an_ideal_solar_cell_0.5_μm_thick_by_direct_absorption_percent": 0.0}, "ground_state": {"method": "r²SCAN+rVV10", "program": "dft", "energy_above_hull_meV_per_atom": 909, "magnetic_order": "none"}, "notes_on_the_results": {"notes": ["Every transition is moved up by 1.37 eV, which makes the least direct gap 3.91 eV, as in HSE06. That is also its band gap.", "The transition across r²SCAN+rVV10's least direct gap, at Γ, is forbidden or nearly so: its Kane energy 2|p|²/m is under 0.01 eV. The first transition at that point whose mean Kane energy is 1 eV or more lies 0.73 eV higher.", "Direct absorption that is under 1 per μm, but can still matter in a thick piece, begins at the least direct gap of 3.91 eV.", "Some polarisation reaches 1 per μm at 4.38 eV, and at 4.47 eV all of them do, a spread of 0.08 eV.", "Up to 11 eV, the mean ε₂, smoothed, has peaks of 3.3 at 4.5 eV, 4.0 at 4.9 eV, 5.0 at 6.4 eV and 2.1 at 7.9 eV."]}, "run_times": {"this_property": ["HSE06 single point (56 atoms, 18 k-points): 3.2 min on 32 vCPUs (Intel Xeon).", "r²SCAN+rVV10 single point with independent-particle optics, 2 runs (56 atoms, 24 k-points): 68 s (1 k-point for the optics, 83 empty bands) and 15 min (152 empty bands) on 16 vCPUs.", "Together these used 6.0 vCPU-hours."]}}